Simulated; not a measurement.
{"formula": "Ba2LaRhO6", "space_group": "Fm-3m", "property": "magnetic ground state among collinear orders", "method": {"name": "r²SCAN", "program": "dft", "known_error": "On oxides and halides that come out as metals without a U in our tests, it told rightly whether a magnet has a net moment or is an antiferromagnet in 25 of 44, and gave moments to 32 of 38 that have no magnetic order. Its competing phases and elements may have used one too. Put on one zero, their energies agreed within 0.13 meV per atom in nine of ten, but about one magnetic run in fifty ended in another state."}, "notes": ["The moments are spins alone, and a site's is that within a sphere whose radius is about 0.4 of its atom's shortest bond. That holds only a third to three quarters of a 4d or 5d ion's spin.", "Without a U, r²SCAN can turn an insulating oxide or halide with moments into a metal.", "r²SCAN can give a metal moments that are too large, or that the real one lacks, and can choose the wrong order."], "caution": "Some of these results are doubtful; see the notes after them.", "structure": {"cell": {"a": 8.556}, "sites": [["Ba", "8c", 0.25, 0.25, 0.25], ["La", "4a", 0, 0, 0], ["Rh", "4b", 0.5, 0.5, 0.5], ["O", "24e", 0.272, 0, 0]], "relaxed_in": "r²SCAN", "starting_structure": "a calculated one from the Alexandria database"}, "values": {"magnetic_order": "ferromagnetic", "kind_of_order_is_decided_in_this_method": true, "net_moment_μB_per_formula_unit": 2.0, "magnetisation_T": 0.15, "site_moments_μB": {"Rh": 0.97, "O": 0.12}, "spin_polarisation_at_fermi_level_percent": -100, "whole_band_gap_of_the_insulating_spin_eV": 3.09, "list_of_orders": [{"order": "parallel spins", "energy_meV_per_magnetic_atom": 0}, {"order": "spins opposed in 1/4 of the Rh–Rh pairs at 6.05 Å", "energy_meV_per_magnetic_atom": 15.7}, {"order": "spins opposed in half of the Rh–Rh pairs at 6.05 Å", "energy_meV_per_magnetic_atom": 42}, {"order": "spins opposed in 2/3 of the Rh–Rh pairs at 6.05 Å", "energy_meV_per_magnetic_atom": 87}]}, "ground_state": {"method": "r²SCAN", "program": "dft", "energy_above_hull_meV_per_atom": 0}, "notes_on_the_results": {"notes": ["By their coarse meshes of k-points, the list's energies can be several meV off.", "The polarisation is averaged over about 0.1 eV, and is negative since it favours the minority spin.", "This is the lowest state found from nine collinear starts. The list's distances and energies, per Rh, are from rougher runs with fewer k-points, on the structure relaxed from parallel spins. With the two compared states relaxed and with the full k-points, the best other state of short period (spins opposed in half of the pairs at 6.05 Å) lies 43 meV per Rh higher. An order that turns over less often, as with two layers up and two down, or unevenly, as with one spin in four, lies closer to parallel spins, at +18.8 meV per Rh with the full k-points, but isn't counted as the best other state. The list leaves out the state without moments, which lies at +341.", "The Rh ions lie on a symmetry axis and, by a rough count from the net moment, may have their d level partly filled. Uniform strains that split it led to no clearly lower state, but no run started from a Jahn–Teller distortion that alternates from ion to ion. So r²SCAN could have missed a gap that needs such a distortion, or an order of the orbitals or charges.", "It is a half-metal, with its gap in the majority spin.", "The ground state leaves out spin–orbit coupling, which is strong on Rh, and can change or remove the moments, and with them the order and any gap."]}}